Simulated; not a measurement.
{"formula": "ZrW2O8", "space_group": "P2_13", "property": "the band gap in LAK, TASK, mTASK or HLE17, semilocal stand-ins for a hybrid", "method": {"name": "a meta-GGA made for gaps, starting from the crystal as relaxed in r²SCAN", "program": "VASP 6.6.1", "settings": {"functional": "LAK"}, "run_in": "LAK", "in_general": "Each meta-GGA is self-consistent on the ground state's structure and magnetic order, without spin–orbit coupling. Against measured gaps, our mean signed errors for s–p semiconductors and for insulators over 4.5 eV were: TASK +0.1 and −0.5 eV, mTASK +0.4 and +0.5, LAK −0.2 and −2.4, HLE17 −0.3 and −1.7, and r²SCAN −0.6 and −2.5. All were low for oxides with empty d shells, and TASK averaged −0.7 in oxides and fluorides. VASP gives the levels, and our own scripts find the band edges. Any check in GPAW calls Libxc through a wrapper of our own for LAK and HLE17, and makes some of its PAW files afresh."}, "structure": {"cell": {"a": 9.21}, "sites": [["Zr", "4a", 0.2516, 0.2516, 0.2516], ["W", "4a", 0.5914, 0.5914, 0.5914], ["W", "4a", 0.8497, 0.8497, 0.8497], ["O", "4a", 0.484, 0.484, 0.484], ["O", "4a", 0.7409, 0.7409, 0.7409], ["O", "12b", 0.036, 0.8064, 0.8166], ["O", "12b", 0.0442, 0.3036, 0.188]], "relaxed_in": "r²SCAN", "starting_structure": "a measured one from the Crystallography Open Database"}, "values": {"band_gap_in_LAK_in_eV": 4.3, "excess_of_the_least_direct_gap_over_the_band_gap_in_LAK_in_eV": 0.07}, "notes_on_the_results": {"notes": ["Band gap in LAK, by VASP, on the structure that r²SCAN gave: 4.30 eV, indirect, from R to a point near k = (0.43, 0, 0). The least direct gap is 4.38 eV, at a point near k = (0.43, 0, 0). Here k is in the reciprocal axes of the conventional cell.", "Band gap in r²SCAN itself, by our DFT code in the ground state: 4.16 eV, indirect, from R to a point near k = (0.43, 0, 0)."]}, "run_times": {"this_calculation": ["VASP, LAK ground state and band-edge search (44 atoms, 3×3×3 k-mesh): 34 min on 16 vCPUs (AMD EPYC)."]}}